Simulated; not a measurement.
{"formula": "Sr9In4", "space_group": "I4/m", "property": "relaxed structure and formation energy", "method": {"name": "r²SCAN", "program": "dft", "known_error": "On alloys and other crystals with few anions or none in our tests, it missed measured formation enthalpies by 0.05 eV per atom and volumes by 1.5% on average. Its competing phases and elements may have used any of our builds. Put on one zero, their energies agreed within 0.13 meV per atom in nine of ten, but about one magnetic run in fifty ended in another state."}, "notes": ["A learned potential took the relaxation's first steps, and DFT finished it. No distortion of lower symmetry was looked for, except any that an order of spins or orbitals brings, so the crystal may be unstable against one.", "The states at the Fermi level are averaged over about 0.1 eV.", "A label such as Sr1 counts that element's sites, in the structure's order.", "The formation energy is relative to fcc Sr (ferromagnetic in r²SCAN, unlike the real metal; the moments lower that metal by about 8 meV per Sr atom) and tetragonal In.", "Our list of phases has no other structure of this formula, so none was compared."], "structure": {"cell": {"a": 13.512, "c": 5.722}, "sites": [["Sr", "2a", 0, 0, 0], ["Sr", "8h", 0.1125, 0.3793, 0], ["Sr", "8h", 0.313, 0.6087, 0], ["In", "8h", 0.095, 0.7608, 0]], "relaxed_in": "r²SCAN", "before_relaxation": {"source": "a calculated one, made by putting other elements into a structure from the Materials Project or the Crystallography Open Database and relaxing it with the learned potential PET-OMat", "space_group": "I4/m", "cell": {"a": 13.528, "c": 5.755}, "sites": [["Sr", "2a", 0, 0, 0], ["Sr", "8h", 0.1106, 0.3825, 0], ["Sr", "8h", 0.3123, 0.6106, 0], ["In", "8h", 0.0955, 0.763, 0]]}}, "values": {"formation_energy_eV_per_atom": -0.391, "energy_above_hull_meV_per_atom": 18, "cohesive_energy_eV_per_atom": 2.37, "band_gap_eV": 0.0, "states_at_fermi_level_per_eV_per_atom": 0.77, "unenhanced_sommerfeld_coefficient_mJ_per_K2_per_mol_of_atoms": 1.83, "density_g_per_cm3": 3.97, "volume_Å3_per_atom": 40.18, "magnetic_order": "antiferromagnetic", "kind_of_order_is_decided_in_this_method": true, "net_moment_μB_per_formula_unit": 0.0, "dimensions_of_bonding": 3, "is_polar": false, "nearest_neighbours_Å": {"Sr–In": 3.38}, "neighbours": {"Sr1": "4 In at 3.48 Å and 8 Sr at 4.09 Å [cuboctahedron]", "Sr2": "4 In (1 at 3.38, 2 at 3.51 and 1 at 4.21 Å) and 8 Sr (3 at 3.87, 1 at 4.12 and 4 at 4.26 Å)", "Sr3": "5 In (2 at 3.58, 1 at 3.59 and 2 at 4.03 Å) and 8 Sr at 3.87 to 4.13 Å", "In": "10 Sr (7 at 3.38 to 3.59 and 3 at 4.03 to 4.21 Å)"}, "lowest_mixture_of_other_formulas": [{"formula": "Sr28In11", "space_group": "Imm2", "share_of_atoms": 0.783, "formation_energy_eV_per_atom": -0.388, "structure_is_from": "the Materials Project"}, {"formula": "Sr3In2", "space_group": "C2/c", "share_of_atoms": 0.217, "formation_energy_eV_per_atom": -0.484, "structure_is_by_analogy": true}], "energy_above_that_mixture_meV_per_atom": 18}, "notes_on_the_results": {"notes": ["The hull is built from a list of measured and predicted phases of these elements, in the same method. Most of those were relaxed by a learned potential and then loosely by DFT, which in a few left the potential's cell as it was. Unlike the crystal, the competing phases and elements weren't searched for opposed orders of spins that no one atom holds, which could lower some of them.", "The relaxed crystal is itself among the listed phases, one built by analogy with a form of Ba₉In₄.", "Each spin is spread over several atoms or lies between them. The spin density's absolute value adds up to 2.03 μB per formula unit, and the moments within atomic spheres, without their signs, to 0.32. The state that counts as parallel spins has a net moment of 0.95 μB per formula unit, though part of that state's own spin density is opposed, so that its absolute value adds up to 1.50. DFT often gives a metal weak moments that the real one lacks, so this one's may not be real."]}, "run_times": {"relaxation_and_ground_state": ["The learned potential PET-MAD, first guess at the structure, which DFT may not use (13 atoms): 13 s on 4 vCPUs (AMD EPYC).", "r²SCAN single point, 2 runs (13 atoms): 11 s (81 k-points, light settings) and 41 s (24 k-points, spin-polarised) on 4 vCPUs (AMD EPYC).", "r²SCAN single point, 9 runs (spin-polarised, light settings): from 15 s (13 atoms, 81 k-points) to 78 s (26 atoms, 48 k-points) on 16 vCPUs (AMD EPYC), summing to 4.5 min.", "r²SCAN relaxation, 6 runs (13 atoms): from 11 s (81 k-points, 5 steps) to 57 s (180 k-points, spin-polarised, 2 steps) on 16 vCPUs (AMD EPYC), summing to 3.1 min.", "r²SCAN single point, 13 runs (spin-polarised): from 22 s (26 atoms, 24 k-points, light settings) to 7.0 min (26 atoms, 96 k-points) on 16 vCPUs (Intel Xeon), summing to 21 min.", "r²SCAN relaxation (26 atoms, 90 k-points, spin-polarised, 3 steps): 97 s on 16 vCPUs (Intel Xeon).", "r²SCAN single point with band energies (26 atoms, 90 k-points, bands at 36 k-points, spin-polarised): 2.0 min on 16 vCPUs (Intel Xeon).", "Together these used 8.7 vCPU-hours."]}}